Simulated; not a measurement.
{"formula": "Tl2NiCrF6", "space_group": "I4/mmm", "property": "effective masses", "method": {"name": "r²SCAN+U without spin–orbit coupling or phonons, as the bare bands' conductivity masses, averaged over each edge's carriers at 300 K", "program": "Our DFT code and BoltzTraP2 26.3.1", "known_error": "We have no test on magnets, whose masses depend strongly on the functional and the U."}, "notes": ["A carrier's mass is the harmonic mean over directions.", "The distance to the next band is the least at one k-point, among the states within 0.1 eV of the edge.", "Spin–orbit coupling on its heavy atoms can change the masses markedly.", "The moments are held in their order, which a real crystal may have lost at 300 K. Another order, even of nearly the same energy, can halve or double a heavy mass.", "Values are capped at 50 mₑ. A heavier mass is only rough, and the interpolation's noise can make it far too light.", "These masses can depend strongly on the U, and with the same U two codes differed by a quarter in one of our tests. Real carriers in such a crystal may hop as small polarons, which are left out.", "The remaining notes are on the crystal's structure and ground state.", "In our tests on five chlorides and bromides, the gap in r²SCAN with a U was up to 1.5 eV too narrow. We have tested no fluoride, whose gap may be several eV too narrow.", "r²SCAN+U can choose the wrong magnetic order, or give one to a crystal that really has none."], "caution": "Some of these results are doubtful; see the notes after them.", "values": {"electron_mass_mₑ": 0.66, "electron_masses_by_direction_mₑ": {"in the ab plane": 0.79, "along c": 0.49}, "electron_density_of_states_mass_mₑ": 0.66, "effective_density_of_conduction_states_at_300_K_per_cm3": 1.3e+19, "distance_to_the_next_conduction_band_of_its_spin_eV": 0.45, "hole_mass_mₑ": 2.6, "hole_masses_by_direction_mₑ": {"in the ab plane": 1.7, "along c": "over 50"}, "hole_density_of_states_mass_mₑ": 6.4, "effective_density_of_valence_states_at_300_K_per_cm3": 4.1e+20, "distance_to_the_next_valence_band_of_its_spin_eV": 1.04}, "structure": {"cell": {"a": 5.95, "c": 8.084}, "sites": [["Tl", "4d", 0, 0.5, 0.25], ["Ni", "2a", 0, 0, 0], ["Cr", "2b", 0, 0, 0.5], ["F", "4e", 0, 0, 0.2547], ["F", "8h", 0.2408, 0.2408, 0]], "relaxed_in": "r²SCAN+U (U = 2.4 eV on Ni and 1 eV on Cr)", "starting_structure": "a calculated one from the Alexandria database"}, "ground_state": {"method": "r²SCAN+U", "program": "our DFT code", "energy_above_hull_meV_per_atom": 87, "magnetic_order": "antiferromagnetic"}, "repeats": [{"of": "a calculation of effective masses", "report": ["Carrier masses, on the structure that our DFT code relaxed, by BoltzTraP2 on VASP's bands in r²SCAN+U without spin–orbit coupling, whose gap is 1.00 eV. They are averaged over the carriers in all of a band edge's valleys at 300 K, with one relaxation time.", "Electrons: 0.72 mₑ in the ab plane and 0.39 along c, with a harmonic mean of 0.56. Their density-of-states mass, with all bands and valleys, is 0.57 mₑ. At the edge's own wavevector, the next band of its spin lies 0.85 eV higher. Among the states within 0.1 eV of the edge, that vertical distance falls to about 0.76 eV.", "Holes: 1.88 mₑ in the ab plane and over 100000 along c, with a harmonic mean of 2.82. Their density-of-states mass, with all bands and valleys, is 6.78 mₑ. At the edge's own wavevector, the next band of its spin lies 1.07 eV lower. Among the states within 0.1 eV of the edge, that vertical distance falls to about 0.95 eV.", "A mass over 50 mₑ is only rough, and the interpolation's noise can make it far too light.", "The magnetic cell is twice as large as the crystal's primitive cell. That folds the bands, so the next band can be the same one, brought from another wavevector.", "Each run chooses its own uniform k-mesh, which here has 245 points, so part of any difference from another run may be the mesh's.", "These masses can depend strongly on the U, and with the same U two codes differed by a quarter in one of our tests. Real carriers in such a crystal may hop as small polarons, which are left out.", "VASP can't search for the lowest filling of the d orbitals, so it was started from the one that our DFT code found, and kept that."], "run_times": {"this_calculation": ["Our DFT code, r²SCAN+U single point, 3 runs (20 atoms, 36 k-points, spin-polarised): from 15 s to 27 s on 4 vCPUs (Intel Xeon), summing to 66 s.", "Our DFT code, r²SCAN+U single point (20 atoms, 150 k-points, spin-polarised): 9 s on 16 vCPUs (Intel Xeon).", "Our DFT code, r²SCAN+U search for the lowest filling of the orbitals, 2 runs (20 atoms, 8 k-points, spin-polarised, light settings): 16 to 22 s each on 4 vCPUs (Intel Xeon).", "BoltzTraP2, band interpolation and Boltzmann transport (20 atoms, 4 bands, 259 irreducible k-points): 2 s on 4 vCPUs (AMD EPYC)."]}}], "notes_on_the_results": {"notes": ["Holes: 1.71 mₑ in the ab plane and 81000 along c, with a harmonic mean of 2.57. Their density-of-states mass, with all bands and valleys, is 6.40 mₑ. At the edge's own wavevector, the next band of its spin lies 1.16 eV lower. Among the states within 0.1 eV of the edge, that vertical distance falls to about 1.04 eV.", "The gap of these bands, 1.08 eV, is well under HSE06's, 2.41, but HSE06 can overstate the gaps of such compounds, so either may be the nearer.", "The magnetic cell is twice as large as the crystal's primitive cell. That folds the bands, so the next band can be the same one, brought from another wavevector.", "The remaining notes are on the crystal's structure and ground state.", "The lowest calculated mixture of competing phases rests on the fitted energy of Ni, with which that metal's compounds are usually off by 0.1 eV for each of its atoms, and seldom by over 0.3. Alloys and other metal-rich compounds of Ni are left out in r²SCAN+U, and one of them might lower the mixture."]}, "run_times": {"this_property": ["Our DFT code, r²SCAN+U single point with band energies, 6 runs (20 atoms, 150 k-points, spin-polarised): from 17 s (bands at 1 k-point) to 1.9 min (bands at 320 k-points) on 16 vCPUs (Intel Xeon), summing to 5.2 min.", "BoltzTraP2, band interpolation and Boltzmann transport (20 atoms, 4 bands, 297 irreducible k-points): 3 s on 4 vCPUs (AMD EPYC).", "Together these used 84 vCPU-minutes."]}}